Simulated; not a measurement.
{"formula": "Bi2Ge2S5", "space_group": "P-3m1", "property": "Seebeck coefficient against doping and temperature", "of": {"carriers": "electrons"}, "method": {"name": "Boltzmann equation at a constant relaxation time, on r²SCAN's bands with spin–orbit coupling and without rVV10", "program": "The DFT code and BoltzTraP2 26.3.1", "known_error": "In our tests on 18 doped crystals with gaps under 1 eV in r²SCAN, it missed 76 measured coefficients by 24 μV/K in the median, and nine in ten by under 100. Our checks add no k-points between the lines that a note describes, so a value can occasionally be off by several times what they show, above all where many bands cross near an edge, as in a supercell."}, "notes": ["Each mass is that of one parabolic band with as many electrons and the same conductivity or Seebeck coefficient. Those are of the electrons alone, and count the undoped crystal's own among them.", "While one sign of carrier conducts, the coefficient depends on how the relaxation time changes with energy, and not on its length. The second set of values has scattering in proportion to the density of states, which in doped crystals missed measurements by more, nearly always falling short, and sometimes had the wrong sign.", "Doping only moves the Fermi level in the static crystal's bands, which is crude at 10²¹ per cm³. Phonon drag and polarons are left out, and whether the crystal can be so doped or so heated isn't calculated.", "The remaining notes are on the crystal's structure and ground state.", "The ground state's two gaps alone don't show whether spin–orbit coupling has inverted the bands.", "Without spin–orbit coupling, the gap in r²SCAN+rVV10 of a compound of Pb, Bi or Po can be far wider than the real one, as it is in PbTe and Bi₂Te₃.", "With spin–orbit coupling a gap in r²SCAN+rVV10 is usually too narrow, unless the bands are inverted, so it needn't be nearer the real one than the gap without."], "caution": "Some of these results are doubtful; see the notes after them.", "values": {"net_doping_per_cm3": [1e+18, 1e+19, 1e+20, 1e+21], "seebeck_coefficient_microvolt_per_K": {"300 K": [-384, -201, -88, null], "600 K": [-39, -283, -149, -69], "900 K": [43, -67, -185, -93]}, "seebeck_coefficient_with_scattering_by_density_of_states_microvolt_per_K": {"300 K": [-307, -122, -54, null], "600 K": [-283, -232, -112, 18], "900 K": [-205, -216, -145, 12]}, "seebeck_coefficient_by_axis_microvolt_per_K": {"a": {"300 K": [-388, -206, -92, null], "600 K": [-143, -298, -151, -60], "900 K": [-29, -126, -188, -83]}, "c": {"300 K": [-337, -145, 37, null], "600 K": [441, -34, -30, -203], "900 K": [389, 361, -73, -211]}}, "conductivity_over_relaxation_time_1e18_per_ohm_m_s": {"300 K": [0.059, 0.53, 3.4, null], "600 K": [0.15, 0.42, 3.4, 30], "900 K": [0.88, 0.94, 3.4, 29]}, "conductivity_over_relaxation_time_by_axis_1e18_per_ohm_m_s": {"a": {"300 K": [0.081, 0.74, 4.9, null], "600 K": [0.18, 0.6, 5.0, 43], "900 K": [1.1, 1.2, 5.0, 41]}, "c": {"300 K": [0.016, 0.13, 0.26, null], "600 K": [0.078, 0.071, 0.22, 5.7], "900 K": [0.45, 0.34, 0.25, 6.6]}}, "undoped_seebeck_coefficient_microvolt_per_K": {"300 K": 84, "600 K": 90, "900 K": 56}, "undoped_seebeck_coefficient_with_scattering_by_density_of_states_microvolt_per_K": {"300 K": -490, "600 K": -257, "900 K": -202}, "undoped_seebeck_coefficient_by_axis_microvolt_per_K": {"a": {"300 K": -138, "600 K": -26, "900 K": -16}, "c": {"300 K": 660, "600 K": 483, "900 K": 391}}, "undoped_conductivity_over_relaxation_time_1e18_per_ohm_m_s": {"300 K": 0.0012, "600 K": 0.14, "900 K": 0.87}, "undoped_conductivity_over_relaxation_time_by_axis_1e18_per_ohm_m_s": {"a": {"300 K": 0.0013, "600 K": 0.16, "900 K": 1.1}, "c": {"300 K": 0.00098, "600 K": 0.097, "900 K": 0.46}}, "undoped_carriers_of_each_sign_per_cm3": {"300 K": 9800000000000000.0, "600 K": 1.7e+18, "900 K": 1.3e+19}, "fermi_level_above_the_conduction_band_bottom_eV": {"300 K": [-0.05, 0.02, 0.12, null], "600 K": [-0.13, -0.05, 0.1, 0.5], "900 K": [-0.12, -0.09, 0.07, 0.47]}, "conductivity_mass_in_electron_masses": {"300 K": [0.48, 0.53, 0.84, null], "600 K": [0.69, 0.71, 0.83, 0.93], "900 K": [0.79, 0.79, 0.84, 0.96]}, "seebeck_mass_in_electron_masses": {"300 K": [0.43, 0.45, 0.67, null], "600 K": [0.56, 0.57, 0.65, 1.2], "900 K": [0.63, 0.63, 0.66, 1.1]}, "highest_power_factor_over_relaxation_time_1e10_W_per_m_K2_s": {"300 K": 3.5, "600 K": 15, "900 K": 25}, "doping_at_that_power_factor_per_cm3": {"300 K": 9e+20, "600 K": 1e+21, "900 K": 1e+21}, "seebeck_coefficient_at_that_power_factor_microvolt_per_K": {"300 K": -35, "600 K": -69, "900 K": -93}, "with_a_coefficient_of_at_least_100_microvolt_per_K": {"highest_power_factor_over_relaxation_time_1e10_W_per_m_K2_s": {"300 K": 2.5, "600 K": 7.6, "900 K": 18}, "doping_at_that_power_factor_per_cm3": {"300 K": 7e+19, "600 K": 1e+20, "900 K": 6e+20}, "seebeck_coefficient_at_that_power_factor_microvolt_per_K": {"300 K": -101, "600 K": -132, "900 K": -101}}, "gap_of_these_bands_eV": 0.39}, "structure": {"cell": {"a": 3.925, "c": 15.657}, "sites": [["Bi", "2c", 0, 0, 0.3154], ["Ge", "2d", "1/3", "2/3", 0.0971], ["S", "1a", 0, 0, 0], ["S", "2d", "1/3", "2/3", 0.4099], ["S", "2d", "1/3", "2/3", 0.8074]], "relaxed_in": "r²SCAN+rVV10", "starting_structure": "a calculated one, made by putting other elements into a structure from the Materials Project or the Crystallography Open Database and relaxing it with the learned potential PET-OMat"}, "ground_state": {"method": "r²SCAN+rVV10", "program": "dft", "energy_above_hull_meV_per_atom": 85, "magnetic_order": "none"}, "notes_on_the_results": {"notes": ["The undoped crystal's own electrons and holes change the coefficient by 10 μV/K or more up to 10¹⁹ per cm³ at 600 K and up to 10²⁰ at 900 K, and the second set's often at heavier doping and lower temperature too. Those values, of which some even have their sign reversed, hang on the gap, and on giving electrons and holes the same relaxation time. r²SCAN usually makes a gap too narrow. HSE06 gives these bands a gap of 0.62 eV.", "The bands have a gap of 0.39 eV, against a gap of 0.74 eV without spin–orbit coupling.", "The sums count the calculated bands' states within 1.2 eV of the band edges, with BoltzTraP2's limit on the Fermi function's argument (fd._FD_XMAX) set to 60. For the second set, our script finds the mean squared velocity at each energy in bins of 0.005 meV, on up to eight randomly shifted k-meshes.", "BoltzTraP2 interpolated the bands from 1,583 k-points that symmetry leaves distinct, and misses further points near the edges by about 1 meV. The crystal's lattice planes lie up to 15.7 Å apart, so each k-point near a band edge was put on a line of 16 across the zone, at right angles to those planes. As a check, the sums were repeated with lines of half as many, and with a Fourier series that is smoother from one line to the next, each time with other random shifts. That changes the given tables of Seebeck coefficients and conductivities by 2% or less, with a coefficient's size taken as at least 86 μV/K and at most 500.", "The undoped values hang on the gap, and the coefficient above all on the assumption that electrons and holes have the same relaxation time. At 300, 600 and 900 K the two sets disagree even in its sign, so the bands alone don't settle it. At 300 K they hold only for a perfect crystal, since a real one's defects can outnumber so few carriers.", "A null Seebeck coefficient at one doping is where the Fermi level would lie over 0.5 eV beyond the gap, which wasn't calculated.", "The values without an axis are for grains of all orientations side by side. It can conduct under 5% as well along c as it does at best, so the coefficient there is of little use, and a few carriers of the other sign can set it.", "The highest power factor is sought among the dopings of 10¹⁷ to 10²¹ per cm³ that give the coefficient the carriers' own sign, and leave the Fermi level within 0.5 eV of the gap. At 300, 600 and 900 K it is still rising at one of those limits. At 300, 600 and 900 K its coefficient is under 100 μV/K in size, so the carriers' own conduction of heat would leave a poor thermoelectric."]}, "run_times": {"this_property": ["r²SCAN single point (9 atoms, 72 k-points): 7 s on 4 vCPUs (Intel Xeon Platinum 8375C).", "r²SCAN single point (9 atoms, 225 k-points): 8 s on 4 vCPUs (AMD EPYC).", "r²SCAN single point with band energies, 3 runs (9 atoms, 144 k-points): from 8 s (bands at 19 k-points) to 16 s (bands at 96 k-points) on 4 vCPUs (AMD EPYC), summing to 32 s.", "r²SCAN+SOC single point with band energies, 3 runs (9 atoms, 144 k-points): from 9 s (bands at 27 k-points) to 19 s (bands at 100 k-points) on 16 vCPUs (AMD EPYC), summing to 47 s.", "r²SCAN+SOC single point with band energies, 6 runs (9 atoms, 144 k-points): from 56 s (bands at 232 k-points) to 2.3 min (bands at 233 k-points) on 16 vCPUs (Intel Xeon), summing to 7.8 min.", "BoltzTraP2, band interpolation and Boltzmann transport, 3 runs (9 atoms, 7 bands): from 13 s (799 irreducible k-points) to 41 s (1,583 irreducible k-points) on 4 vCPUs (AMD EPYC), summing to 88 s.", "Together these used 2.4 vCPU-hours."]}}